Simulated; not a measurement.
{"formula": "TeO2", "space_group": "P4_12_12", "property": "a dopant's or impurity's charge states, levels and formation energy", "of": {"defect": "Li on Te's site"}, "series": ["Guests on Te's site in TeO2 (P4_12_12)", "Li on Te's site in different crystals"], "results": {"r²SCAN": {"method": {"name": "r²SCAN supercell at one k-point, searched from several starting structures in PBEsol, corrected for its size, and set against HSE06's band edges, with the energies of the states that are stable or nearly so from a larger supercell of 96 atoms", "program": "VASP 6.6.1 for the supercells and the alignment of the band edges, and our DFT code for the host's permittivities, gap in HSE06 and competing phases, with our own scripts for the search, the relaxations and the size correction", "known_error": "As it's run here, against 16 measured levels of s and p elements on a site (12 in Si or Ge), this method was 0.09 eV off on average, or 7% of the gap (34% at worst), where guessing mid-gap is 31% off. That passed our mark. It gave no value for 2 more. The tests of the method as it's run here weren't blind: the calculation, and our rules for which values count, were refined after results on those cases had been seen, though nothing was fitted to them. Formation energies were checked only for 8 interstitial 3d metals in Si, and were 0.43 eV (16%) from measured ones on average, and mostly too low.", "formation_energies": "They are VASP's, all lowered by 0.03 eV, which is our DFT code's difference from it on single points at a charge of −3, each with its own elements. That is because VASP's PAW files here are lighter."}, "values": {"host_band_gap_in_HSE06_eV": 4.17, "stable_charges": [-1, -3], "further_charges_may_be_stable": true, "transition_levels": [{"charges": "-1/-3", "above_valence_band_eV": 1.47, "below_conduction_band_eV": 2.69}], "formation_energy_with_fermi_level_at_valence_band_top_eV": {"-1": 4.91, "-2": 6.63, "-3": 7.86}, "formation_energy_with_fermi_level_in_mid_gap_eV": 1.61, "growth_for_these_energies": {"favours_the_defect": "most", "chemical_potentials_from_elements_at_0_K_eV": {"Li": -3.21, "Te": -0.97}, "in_equilibrium_with": ["O₂ gas at 1000 K and 1 bar", "solid Li₂Te₂O₅ from the Materials Project"]}, "capture_of_a_carrier": {"charge_before": -1, "captures": "electron", "zero_phonon_line_eV": 2.44, "relaxation_energy_eV": 1.53, "mean_phonon_energy_meV": 55, "huang_rhys_factor": 28.0, "classical_barrier_to_nonradiative_capture_eV": 0.14, "emission_peak_if_radiative_eV": 0.92, "emission_width_at_300_K_eV": 0.77}}, "bader_charges": {"method": "Bader's partition of r²SCAN's density in our DFT code, on VASP's structures and spins, in units of e. They are usually much smaller than formal charges.", "by_the_cell's_charge": {"−1": {"guest": 0.92, "atom_that_it_replaces": 2.48, "nearest_neighbours": [{"element": "O", "count": 3, "mean_charge": -1.25, "in_the_perfect_crystal": -1.24}]}, "−3": {"guest": 0.91, "atom_that_it_replaces": 2.48, "nearest_neighbours": [{"element": "O", "count": 4, "mean_charge": -1.26, "in_the_perfect_crystal": -1.24}]}}}, "second_code": {"method": "Our DFT code repeated the stable states in r²SCAN as single points on VASP's structures and spins, with its own PAW files and its own energies of the elements. It then searched each for a lower electronic state, with the spin free and the atoms held. The structures, the band edges, any change in a larger supercell and any hydrogen-like estimate are taken from the first calculation, so those aren't checked.", "levels_above_valence_band": {"(−1/−3)": {"VASP_eV": 1.47, "dft_eV": 1.48, "difference_as_percent_of_the_gap": 0.1}}, "formation_energy_from_the_elements_in_mid_gap": {"VASP_eV": -0.6, "dft_eV": -0.63, "difference_as_percent": -5.7}, "search_by_charge": {"−1": "It found no state more than 0.05 eV lower.", "−3": "It found no state more than 0.05 eV lower."}}, "g0w0": {"method": "Our DFT code ran G₀W₀ from r²SCAN, without spin–orbit coupling, on the host's own cell, with a k-mesh of 3×3×2, and on the defect's closed shells, with the supercell's 48 sites and one k-point. A closed shell's quasiparticle gives the level with the atoms held, and our own code corrects that for the cell's size, taking its charge as a point. VASP's energy of the relaxation that follows is added where an electron leaves, and subtracted where one arrives. A level that takes several electrons at once is the mean of its steps. These levels weren't converged in the cell's size or checked against measurements, and a d or f level can depend strongly on the functional from which G₀W₀ starts.", "host's_gap_eV": 4.62, "levels": {"(−1/−3)": {"r²SCAN's_level_as_percent_of_HSE06's_gap": 35, "G₀W₀'s_level_above_its_valence_band_eV": 1.65, "as_percent_of_its_gap": 36, "steps": [{"from_charge": -1, "to_charge": -2, "G₀W₀'s_level_with_the_atoms_held_eV": 4.04, "r²SCAN's_relaxation_energy_in_the_first_supercell_eV": 1.6, "change_in_a_larger_supercell_eV": -0.22}, {"from_charge": -3, "to_charge": -2, "G₀W₀'s_level_with_the_atoms_held_eV": 0.6, "r²SCAN's_relaxation_energy_in_the_first_supercell_eV": 0.3, "change_in_a_larger_supercell_eV": 0.18}]}}}}, "HSE06": {"method": {"name": "HSE06 supercell at one k-point, with the atoms relaxed from where r²SCAN left them after a search in PBEsol, and corrected for its size, with r²SCAN's changes of energy in a larger supercell of 96 atoms", "program": "Our DFT code, after the semilocal runs in VASP 6.6.1, with our own scripts for the search, the relaxations and the size correction", "known_error": "As it's run here, against 18 measured levels of s and p elements on a site (13 in Si or Ge), this method was 0.08 eV off on average, or 9% of the gap (36% at worst), and mostly too high, where guessing mid-gap is 32% off. That passed our mark. The tests of the method as it's run here weren't blind: the calculation, and our rules for which values count, were refined after results on those cases had been seen, though nothing was fitted to them."}, "values": {"host_band_gap_eV": 4.2, "stable_charges": null, "transition_levels": [{"charges": "0/-1", "above_valence_band_eV": null, "below_conduction_band_eV": null}, {"charges": "-1/-3", "above_valence_band_eV": 1.41, "below_conduction_band_eV": 2.78}]}}, "DD-RSH-CAM": {"method": {"name": "DD-RSH-CAM supercell at one k-point, with the atoms relaxed from where r²SCAN left them after a search in PBEsol, and corrected for its size, with r²SCAN's changes of energy in a larger supercell of 96 atoms", "program": "Our DFT code, after the semilocal runs in VASP 6.6.1, with our own scripts for the search, the relaxations and the size correction", "known_error": "As it's run here, against 16 measured levels of s and p elements on a site (13 in Si or Ge), this method was 0.10 eV off on average, or 10% of the gap (42% at worst), and mostly too high, where guessing mid-gap is 31% off. That passed our mark. It gave no value for 2 more. The tests of the method as it's run here weren't blind: the calculation, and our rules for which values count, were refined after results on those cases had been seen, though nothing was fitted to them."}, "values": {"host_band_gap_eV": 4.97, "stable_charges": null, "transition_levels": [{"charges": "0/-1", "above_valence_band_eV": null, "below_conduction_band_eV": null}, {"charges": "-1/-3", "above_valence_band_eV": 1.92, "below_conduction_band_eV": 3.05}]}}}, "formation_energy_from_the_elements_in_mid_gap": {"about": "The guest comes from its element at 0 K, and any atom that it replaces returns to its own, so no compound limits their chemical potentials. The Fermi level is in the middle of HSE06's gap, and each method has its own lowest charge there. The elements have r²SCAN's structures and magnetic orders in each method, but for weak moments and moves worth under 0.05 eV, and any change that r²SCAN found in a larger supercell is added in each. Unless it's noted otherwise, the r²SCAN and rev-vdW-DF2 values are VASP's, shifted by our DFT code's difference from it on single points in r²SCAN. The HSE06 value comes from the same code and supercells as its levels, with no dispersion forces. The rev-vdW-DF2 value comes from single points in VASP on r²SCAN's structures and spins, at each charge within 0.5 eV of the lowest in r²SCAN. HSE06's and rev-vdW-DF2's formation energies haven't been checked against measurements.", "r²SCAN": {"program": "VASP, shifted towards our DFT code", "charge": -3, "energy_eV": -0.63}, "HSE06": {"program": "our DFT code", "charge": -3, "energy_eV": -0.94, "by_charge_with_fermi_level_at_valence_band_top_eV": {"−1": 2.52, "−3": 5.35}}, "rev-vdW-DF2": {"program": "VASP, shifted towards our DFT code", "charge": -3, "energy_eV": -0.63}, "agreement": {"on_the_sign": "they agree", "spread_eV": 0.31, "spread_as_percent_of_the_mean_size": 42}}, "explaining_quantities": {"about": "These are for the first supercell, and the charges that came out stable, except those whose energy is only an estimate. Each functional relaxes from the last one's structure, and stops once it's predicted to gain under 8 meV more (16 in r²SCAN, after its first step), so distances may be a few hundredths of an Å off its own minimum, or still the last one's. One k-point can split bonds that should be equal, by as much as 6% for a soft centre in a narrow gap, and so a splitting of that size doesn't show a real distortion. A guest's move off its site may be false too. Orbitals are Kohn–Sham ones at the supercell's one k-point, which misses the band edges, and count from that functional's own valence-band top with no correction for the cell's charge, so they aren't transition levels. The nearest atoms needn't all be bonded.", "host_band_edges_on_r²SCAN's_structure_with_the_mean_potentials_aligned": {"r²SCAN": {"valence_band_top_eV": 0.0, "conduction_band_bottom_eV": 3.41}, "HSE06": {"valence_band_top_eV": -0.56, "conduction_band_bottom_eV": 3.61}}, "host_static_permittivity_in_r²SCAN_principal_values": [19.5, 19.5, 24.2], "r²SCAN": {"moments_and_shares": "within VASP's atomic spheres", "nearest_atoms_of_the_replaced_atom_Å": {"O": [2.12, 2.12]}, "by_charge": {"-1": {"nearest_atoms_Å": {"O": [1.89, 2.0, 2.04, 2.62]}, "guest_off_its_site_Å": 0.33, "largest_move_of_a_host_atom_Å": 1.2, "the_cell's_moment_μB": 0, "highest_filled_orbital": {"eV": 0.1, "percent_on_the_guest": 0}, "lowest_empty_orbital": {"eV": 2.46, "percent_on_the_guest": 0}}, "-3": {"nearest_atoms_Å": {"O": [2.11, 2.12]}, "guest_off_its_site_Å": 0.33, "largest_move_of_a_host_atom_Å": 0.28, "the_cell's_moment_μB": 0, "highest_filled_orbital": {"eV": 0.1, "percent_on_the_guest": 0}, "lowest_empty_orbital": {"eV": 3.31, "percent_on_the_guest": 0}}}}, "HSE06": {"moments_and_shares": "Hirshfeld's and Voronoi's, in our DFT code", "nearest_atoms_of_the_replaced_atom_Å": {"O": [1.87, 1.87, 2.11, 2.11]}, "by_charge": {"-1": {"is_settled": false, "nearest_atoms_Å": {"O": [1.99, 2.02, 2.62]}, "guest_off_its_site_Å": 0.33, "largest_move_of_a_host_atom_Å": 1.24, "the_cell's_moment_μB": 0, "highest_filled_orbital": {"eV": 0.04, "percent_on_the_guest": 0}, "lowest_empty_orbital": {"eV": 3.54, "percent_on_the_guest": 0}}, "-3": {"is_settled": false, "nearest_atoms_Å": {"O": [1.9, 1.9, 2.1, 2.12]}, "guest_off_its_site_Å": 0.33, "largest_move_of_a_host_atom_Å": 0.27, "the_cell's_moment_μB": 0, "highest_filled_orbital": {"eV": 0.01, "percent_on_the_guest": 0}, "lowest_empty_orbital": {"eV": 4.12, "percent_on_the_guest": 0}}}}, "DD-RSH-CAM": {"moments_and_shares": "Hirshfeld's and Voronoi's, in our DFT code", "nearest_atoms_of_the_replaced_atom_Å": {"O": [1.85, 1.85, 2.09, 2.09]}, "by_charge": {"-1": {"is_settled": false, "nearest_atoms_Å": {"O": [1.85, 1.98, 2.0, 2.66]}, "guest_off_its_site_Å": 0.34, "largest_move_of_a_host_atom_Å": 1.32, "the_cell's_moment_μB": 0, "highest_filled_orbital": {"eV": -0.02, "percent_on_the_guest": 0}, "lowest_empty_orbital": {"eV": 4.58, "percent_on_the_guest": 0}}, "-3": {"is_settled": false, "nearest_atoms_Å": {"O": [1.87, 2.1, 2.11]}, "guest_off_its_site_Å": 0.31, "largest_move_of_a_host_atom_Å": 0.27, "the_cell's_moment_μB": 0, "highest_filled_orbital": {"eV": -0.09, "percent_on_the_guest": 0}, "lowest_empty_orbital": {"eV": 4.93, "percent_on_the_guest": 0}}}}}, "structure": {"host": {"relaxed_in": "r²SCAN", "relaxed_by": "our DFT code", "cell": {"a": 4.844, "c": 7.703}, "sites": [["Te", "4a", 0.0299, 0.0299, 0], ["O", "8b", 0.1388, 0.2619, 0.1841]], "starting_structure": "a measured one from the Crystallography Open Database"}, "defect_in_r²SCAN": {"supercell_vectors_Å": [[-9.689, 0.0, 0.0], [0.0, -9.689, 0.0], [-4.844, -4.844, 7.703]], "the_16_nearest_atoms_from_the_guest_by_charge_Å": {"-1": [["O", 0.95, 0.5, -1.55], ["O", -1.4, 1.42, -0.13], ["O", 1.4, -1.28, 0.74], ["O", -0.77, -1.45, -2.04], ["O", 0.39, 0.79, 2.89], ["Te", 2.11, 1.95, -1.67], ["O", -1.82, -0.82, 2.79], ["Te", -0.32, -0.28, -3.45], ["Te", -2.46, 2.0, -1.5], ["O", -1.31, -3.3, -0.17], ["O", 1.24, 3.26, 1.09], ["O", 3.34, 1.46, -0.3], ["O", -1.94, 0.91, -2.97], ["Te", 1.96, -2.31, 2.14], ["O", -3.46, -1.4, 0.82], ["Te", -2.41, -2.66, -1.54]], "-3": [["O", 0.3, 0.85, 1.68], ["O", 0.85, 0.31, -1.69], ["O", 1.3, -1.6, 0.43], ["O", -1.61, 1.31, -0.44], ["O", -1.76, -1.01, 2.53], ["O", -1.01, -1.76, -2.53], ["Te", 1.71, 2.01, 1.96], ["Te", 2.0, 1.72, -1.96], ["O", 3.22, 1.23, -0.55], ["O", 1.22, 3.22, 0.54], ["Te", 1.84, -2.64, 1.84], ["Te", -2.65, 1.85, -1.85], ["O", -1.51, -3.47, -0.51], ["O", -3.47, -1.5, 0.51], ["Te", -0.49, -0.52, 3.86], ["Te", -0.53, -0.49, -3.86]]}}}, "notes": {"on all the methods": ["Charges from −1 to −3 were calculated, in a supercell of 48 atoms whose images lie 9.7 Å apart. There, at one mean-value k-point, away from Γ, VASP relaxed 50 defect structures with PBEsol, and then, with r²SCAN, the best at each charge that the defect held. A relaxation stops, often at its first step in the second functional, once it is predicted to gain under 4 meV more in the first or 8 meV in the second (16 after its first step), and that gain is counted. One that runs out of steps may have up to 50 meV left. The size correction (after Kumagai and Oba) uses a static permittivity of 19 to 24 by axis. Of the structures in PBEsol, 36 began from random distortions, at charges of −1, −2 and −3. Where PBEsol left other forms near the best there, the lowest few were relaxed in r²SCAN too. Last, three in PBEsol began from the best structure of a nearby charge. That stage found no clearly lower state that is counted. Since the first supercell's size can decide between close structures, three more of them, at charges of −1 and −3, were relaxed in r²SCAN in a larger one too. No clearly lower state came of that.", "This Li has no valence electron left to give once the defect's charge is −3, so at −1 the further holes are on the host's atoms.", "Only the nearest neighbours are listed, so longer bonds may be left out.", "Every value leaves out spin–orbit coupling, which in r²SCAN narrows the host's gap by 0.09 eV (3%).", "The host was relaxed with its symmetry kept. On a coarser k-mesh that both codes took, VASP's gap with the supercell's PAW files differs from our DFT code's in HSE06 by +0.014 eV (+0.3%), and in DD-RSH-CAM by −0.061 eV (−1.2%). The conduction-band bottom is set by our DFT code's gap, so depths below it from VASP's cells would change by as much against VASP's own.", "DD-RSH-CAM's share of exact exchange comes from the electronic permittivity in r²SCAN, and wasn't made self-consistent. Fitted to the screening in the random-phase approximation on r²SCAN's bands, its inverse range is 1.34 Å⁻¹.", "The search can still miss a lower structure. In 91 settled defects of a random sample, twelve further random starting structures at each charge that they held lowered the least energy at some Fermi level by over 0.1 eV in 11, in r²SCAN's first supercell. The median of those falls was 0.4 eV (17% of the gap), and the largest 1.9 eV. Counting unstable charges too, 27 of 424 states fell by over 0.1 eV. This record's values include no such further random structures.", "To scale any error here, 0.1 eV is 2.4% of this crystal's gap in HSE06. The tests and other runs of ours that the methods' notes cite mostly used earlier builds of the programs."], "on r²SCAN": ["Aligned by the mean electrostatic potential, HSE06's valence-band top lies 0.56 eV below r²SCAN's, and its conduction-band bottom 0.20 eV above r²SCAN's, whose gap is 3.41 eV with the supercell's settings. Unless it is said below, a deep level stays put while those edges move, so its depth changes by that edge's shift.", "With r²SCAN, VASP also relaxed the states that are stable or nearly so in a larger supercell, of 96 atoms whose images lie 12.4 Å apart, and corrected them likewise. That changed their energies by +0.29 eV at −1, +0.07 eV at −2, +0.25 eV at −2 with the hole trapped and +0.25 eV at −3. The results include those changes, while the structures are the first cell's. Any other charge takes the change of the nearest one that was repeated without a trapped carrier. Counting from the valence-band top, the first cell alone gave (0/−1) not settled; (−1/−3) at 1.49 eV. A still larger cell might move the formation energy by up to as much again, either way.", "The level (−1/−3) takes more than one electron at once (negative U), and there the charge −2 lies 0.25 eV higher. It isn't known whether the defect can turn positive.", "At a charge of −1 the defect can capture an electron from the conduction-band bottom, which frees 2.44 eV. The atoms then move, by 5.6 amu^½ Å in mass-weighted distance, and give 1.53 eV to phonons, so the emission peaks at 0.92 eV. That relaxation includes its change of −0.07 eV from the first supercell to the larger one in r²SCAN, since that cell changed the two charges' energies unequally. Of the first supercell's 1.60 eV, 0.34 eV is the correction for the cell's size, mostly for the ions' polarisation beyond it. The motion and its forces are only those within the cell. By the forces that set off that motion, the phonons' mean energy is 55 meV, and so the Huang–Rhys factor is 28. That makes the band 0.68 eV wide at half its height in the cold, and 0.77 eV at 300 K. The two states' parabolas cross 0.14 eV up, which is the classical barrier to capture without light. Any error in HSE06's gap passes into these energies. This capture is at the level (−1/−2), 1.72 eV above the valence-band top and 2.44 eV below the conduction-band bottom. That isn't among the levels above, since the state at a charge of −2 misses being stable by 0.25 eV where it comes nearest. Stiff modes rule the phonons' mean energy, so the Huang–Rhys factor is a lower bound. The electron is taken from its band's edge, though by this method it first traps itself in this crystal, by 0.48 eV, which would lower the zero-phonon line by as much. In our tests of an earlier version of this method in GaN, emission peaks were 0.15 to 0.9 eV too low, or 4 to 26% of its gap.", "These further numbers aren't settled. With a calculated band mass of 2.3 free-electron masses, a hydrogen-like model would bind the hole at a charge of 0 by roughly 0.072 eV.", "No charge more positive than −1 was calculated. The defect may rearrange again to take more carriers, so which of those are stable isn't known.", "These numbers aren't settled, and are only for information. With the Fermi level at the valence-band top, the formation energy came out at 4.84 eV or less at a charge of 0. A bound isn't a run's energy, but that of the next charge with a weakly bound carrier added.", "O₂ is taken as no richer than at 1000 K and 1 bar, and all else is at 0 K. With the Fermi level less than 1.55 eV below the conduction-band bottom its energy is below zero, so it would form until it had pushed the Fermi level back.", "HSE06 often makes so wide a gap too narrow, by a few tenths of an eV or, in the widest, by over 2 eV, so levels may lie further from one edge or both than is given, and one just inside the true gap may be missed. The edges' error also passes into the formation energies of charged states, and of those with a shallow or localised carrier.", "The chemical potentials rest on energies at 0 K in r²SCAN, by our DFT code, of the elements, the host and any competing phases, each relaxed within its symmetry and searched for lower magnetic states in small cells. Those phases were picked from lists of known and predicted crystals by earlier calculations and learned potentials' estimates, so one may have been missed. Unmeasured cells that seem to be only the host with a little of the guest weren't counted.", "Between the charges −1 and −3 this Li's Bader charge changes by only 0.01 e, so the carriers that make that difference probably lie mostly on the host's atoms."], "on HSE06": ["Our DFT code then relaxed the perfect cell and four of the defect's structures in HSE06, on the same lattice. The perfect cell's atoms moved by up to 0.02 Å, which gained 0.09 eV, and the defect's structures were given the same moves beforehand. The valence-band top and the gap of 4.20 eV are HSE06's by our DFT code for the crystal's own cell, whose atoms were relaxed likewise, but on a k-mesh and with its symmetry kept. That widened the gap by 0.03 eV.", "The study in r²SCAN has these doubts. No charge more positive than −1 was calculated. The defect may rearrange again to take more carriers, so which of those are stable isn't known. The hybrid started only from its structures, so a level beside a charge of 0 isn't settled here either.", "At each structure's end our DFT code searched for a lower electronic state, with the net spin free. The atoms were held in that search, so it can miss a state that is lower only once they have moved. For the states that count it found none more than 0.03 eV lower.", "With r²SCAN, VASP also relaxed the states that are stable or nearly so in a larger supercell, of 96 atoms whose images lie 12.4 Å apart, and corrected them likewise. That changed their energies by +0.29 eV at −1, +0.07 eV at −2 and +0.25 eV at −3. HSE06 wasn't run in that cell, and its energies at those charges are given the same changes. Any other charge takes the change of the nearest one that was repeated without a trapped carrier. Where its own hole is spread and not trapped, that state takes the change of the one without it.", "As the Fermi level rises through the gap, the defect's charge seems to go from 0 to −1, then −3. (0/−1) isn't settled: at a charge of 0, its hole might trap itself in so polar a crystal, and no distortion that would trap it was calculated. (−1/−3) lies 1.41 eV above the valence-band top and 2.78 eV below the conduction-band bottom. It takes more than one electron at once (negative U), and there the charge −2 lies 0.38 eV higher. It isn't known whether the defect can turn positive.", "Counting from the valence-band top, the study from r²SCAN's energies, in HSE06's gap of 4.17 eV on r²SCAN's structure, has (0/−1) not settled; (−1/−3) at 1.47 eV. Not all of that study's levels are settled.", "At a charge of −3, it has 4 O at 1.90 to 2.12 Å, where Te had 4 O at 1.87 to 2.12 Å, and lies 0.3 Å off the site.", "The defect's own relaxation in HSE06 gained 0.06 eV at −1, 0.06 eV at −2 and 0.02 eV at −3.", "The following capture's numbers are only for information, and aren't settled, since one of its two states isn't counted as stable. At a charge of −1 the defect can capture an electron from the conduction-band bottom, which frees 2.40 eV. The atoms then move, by 5.7 amu^½ Å in mass-weighted distance, and give 1.76 eV to phonons, so the emission peaks at 0.64 eV. Of that relaxation, 0.37 eV is the correction for the cell's size, mostly for the ions' polarisation beyond it. The motion and its forces are only those within the cell. By the forces that set off that motion, the phonons' mean energy is 57 meV, and so the Huang–Rhys factor is 31. That makes the band 0.74 eV wide at half its height in the cold, and 0.83 eV at 300 K. The two states' parabolas cross 0.06 eV up, which is the classical barrier to capture without light. Any error in HSE06's gap passes into these energies. This capture is at the level (−1/−2), 1.80 eV above the valence-band top and 2.40 eV below the conduction-band bottom. That isn't among the levels above, since the state at a charge of −2 misses being stable by 0.38 eV where it comes nearest. In that state, with one unpaired electron and 73% of the atoms' spin on two O and one Te, it has 4 O at 1.90 to 2.21 Å, where Te had 4 O at 1.87 to 2.12 Å, and lies 0.3 Å off the site.", "HSE06 often makes so wide a gap too narrow, by a few tenths of an eV or, in the widest, by over 2 eV, so levels may lie further from one edge or both than is given, and one just inside the true gap may be missed."], "on DD-RSH-CAM": ["Our DFT code then relaxed the perfect cell and four of the defect's structures in DD-RSH-CAM, on the same lattice. The perfect cell's atoms moved by up to 0.05 Å, which gained 0.74 eV, and the defect's structures were given the same moves beforehand. The valence-band top and the gap of 4.97 eV are DD-RSH-CAM's by our DFT code for the crystal's own cell, whose atoms were relaxed likewise, but on a k-mesh and with its symmetry kept. That widened the gap by 0.08 eV. DD-RSH-CAM's share of exact exchange falls from 100% at short range to 20% at long range, which is the inverse of the crystal's electronic permittivity, and is half way between at 0.4 Å.", "The study in r²SCAN has these doubts. No charge more positive than −1 was calculated. The defect may rearrange again to take more carriers, so which of those are stable isn't known. The hybrid started only from its structures, so a level beside a charge of 0 isn't settled here either.", "At each structure's end our DFT code searched for a lower electronic state, with the net spin free. The atoms were held in that search, so it can miss a state that is lower only once they have moved. For the states that count it found none more than 0.03 eV lower.", "With r²SCAN, VASP also relaxed the states that are stable or nearly so in a larger supercell, of 96 atoms whose images lie 12.4 Å apart, and corrected them likewise. That changed their energies by +0.29 eV at −1, +0.07 eV at −2 and +0.25 eV at −3. DD-RSH-CAM wasn't run in that cell, and its energies at those charges are given the same changes. Any other charge takes the change of the nearest one that was repeated without a trapped carrier. Where its own hole is spread and not trapped, that state takes the change of the one without it.", "As the Fermi level rises through the gap, the defect's charge seems to go from 0 to −1, then −3. (0/−1) isn't settled: at a charge of 0, its hole might trap itself in so polar a crystal, and no distortion that would trap it was calculated. (−1/−3) lies 1.92 eV above the valence-band top and 3.05 eV below the conduction-band bottom. It takes more than one electron at once (negative U), and there the charge −2 lies 0.44 eV higher. It isn't known whether the defect can turn positive.", "Counting from the valence-band top, the study from r²SCAN's energies, in HSE06's gap of 4.2 eV, has (0/−1) not settled; (−1/−3) at 1.47 eV. That puts (−1/−3) 2.69 eV below HSE06's conduction-band bottom. Not all of that study's levels are settled.", "At a charge of −3, it has 4 O at 1.87 to 2.11 Å, where Te had 4 O at 1.85 to 2.10 Å, and lies 0.3 Å off the site. At a charge of −1, it has 3 O at 1.85 to 2.00 Å, where Te had 4 O at 1.85 to 2.10 Å (of which 1 O is now 3.12 Å away), and lies 0.3 Å off the site, and one O atom has moved 1.3 Å away from the defect's site.", "The defect's own relaxation in DD-RSH-CAM gained 0.29 eV at −1, 0.06 eV at −2 and 0.05 eV at −3.", "The following capture's numbers are only for information, and aren't settled, since one of its two states isn't counted as stable. At a charge of −1 the defect can capture an electron from the conduction-band bottom, which frees 2.61 eV. Of that relaxation, 0.37 eV is the correction for the cell's size, mostly for the ions' polarisation beyond it. The motion and its forces are only those within the cell. By the forces that set off that motion, the phonons' mean energy is 51 meV, and so the Huang–Rhys factor is 37. That makes the band 0.74 eV wide at half its height in the cold, and 0.85 eV at 300 K. The two states' parabolas cross 0.06 eV up, which is the classical barrier to capture without light. Any error in DD-RSH-CAM's gap passes into these energies. This capture is at the level (−1/−2), 2.36 eV above the valence-band top and 2.61 eV below the conduction-band bottom. That isn't among the levels above, since the state at a charge of −2 misses being stable by 0.44 eV where it comes nearest. In that state, with one unpaired electron and 52% of the atoms' spin on one O, it has 4 O at 1.93 to 2.16 Å, where Te had 4 O at 1.85 to 2.10 Å, and lies 0.4 Å off the site.", "In our tests on oxides of Zn, Cd or main-group metals, DD-RSH-CAM's gap was usually wider than the measured one, in nine of them by 0.7 eV on average. So this gap may be too wide, and levels may lie nearer one edge or both than is given."]}, "run_times": ["HSE06 single point, with a search for lower states, in our DFT code, 2 runs (48 atoms): 566 to 617 s each on 8 vCPUs (Intel Xeon).", "HSE06 relaxation, with a search for lower states, in our DFT code, 5 runs (48 atoms): 159 to 1,291 s each on 8 vCPUs (AMD EPYC, Intel Xeon).", "HSE06 band edges of the host in our DFT code (12 atoms): 13 s on 16 vCPUs (AMD EPYC).", "HSE06 relaxation of the host's own cell in our DFT code (12 atoms): 64 s on 8 vCPUs (Intel Xeon).", "HSE06 band edges of the host in our DFT code (12 atoms): 73 s on 8 vCPUs (Intel Xeon).", "DD-RSH-CAM single point, with a search for lower states, in our DFT code, 2 runs (48 atoms): 354 to 707 s each on 8 vCPUs (Intel Xeon).", "DD-RSH-CAM relaxation, with a search for lower states, in our DFT code, 6 runs (48 atoms): 287 to 976 s each on 8 vCPUs (AMD EPYC, Intel Xeon).", "DD-RSH-CAM band edges of the host in our DFT code (12 atoms): 32 s on 16 vCPUs (AMD EPYC).", "DD-RSH-CAM relaxation of the host's own cell in our DFT code (12 atoms): 380 s on 8 vCPUs (Intel Xeon).", "DD-RSH-CAM band edges of the host in our DFT code (12 atoms): 66 s on 8 vCPUs (AMD EPYC).", "HSE06 single point of a reference in our DFT code, 2 runs (1 to 3 atoms): 10 to 43 s each on 8 vCPUs (AMD EPYC).", "r²SCAN single point, with a search for lower states, in our DFT code, 3 runs (48 atoms): 28 to 78 s each on 8 vCPUs (AMD EPYC, Intel Xeon).", "r²SCAN single point of a reference in our DFT code, 2 runs (1 to 3 atoms): 3 to 10 s each on 8 vCPUs (AMD EPYC).", "G₀W₀ of the host in our DFT code (12 atoms): 9 s on 16 vCPUs (AMD EPYC).", "G₀W₀ of a doped supercell in our DFT code, 2 runs (48 atoms): 75 to 195 s each on 16 vCPUs (Intel Xeon)."]}